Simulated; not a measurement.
{"formula": "Cs3Na3PbBr8", "space_group": "R-3m", "property": "Bader charges", "method": {"name": "r²SCAN+rVV10, with Bader's analysis of the density", "program": "our DFT code", "known_error": "In our tests on over 100 crystals, our DFT code's and VASP's mean charges of an element differed by 0.01 e in the median, and by about 0.3 e at most, in perchlorates, where our DFT code's match a calculation with all the electrons."}, "notes": ["Sites are numbered by element in the order of the structure's list, and are given only where an element's atoms differ by 0.05 e or more.", "A Bader charge is not an oxidation state: in a salt it's usually smaller, and in an alloy it also counts how the atoms share the space.", "Our own script averages the atoms' charges, and gives any maximum of the density on a bond between two like atoms of a non-metal or metalloid to those atoms.", "The values leave out spin–orbit coupling.", "The remaining notes are on the crystal's structure and ground state.", "Without spin–orbit coupling, the gap in r²SCAN+rVV10 of a halide of Tl or Pb is typically about 10% too narrow.", "With spin–orbit coupling a gap in r²SCAN+rVV10 is usually too narrow, so it needn't be nearer the real one than the gap without."], "values": {"mean_charges_e": {"Cs": 0.83, "Na": 0.88, "Pb": 1.17, "Br": -0.79}, "charges_of_unlike_sites_e": {"Br1": -0.85, "Br2": -0.77}, "mean_basin_volumes_Å3": {"Cs": 38.7, "Na": 10.0, "Pb": 25.4, "Br": 43.6}}, "structure": {"cell": {"a": 8.78, "c": 24.627}, "sites": [["Cs", "9d", 0.5, 0, 0.5], ["Na", "9e", 0.5, 0, 0], ["Pb", "3a", 0, 0, 0], ["Br", "6c", 0, 0, 0.2679], ["Br", "18h", 0.1684, 0.8316, 0.0665]], "relaxed_in": "r²SCAN+rVV10", "starting_structure": "a calculated one from the Alexandria database"}, "ground_state": {"method": "r²SCAN+rVV10", "program": "our DFT code", "energy_above_hull_meV_per_atom": 54, "magnetic_order": "none"}, "notes_on_the_results": {"notes": ["The basins leave out 5% of the cell, where the density is under 0.001 electrons per bohr³."]}, "run_times": {"this_property": ["Our DFT code, r²SCAN+rVV10 single point with Bader charges (15 atoms, 108 k-points): 8 s on 16 vCPUs (Intel Xeon)."]}}